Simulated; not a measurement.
{"defect": "a vacancy of Si", "place": "7.9 Å into the Si₀.₇₅Ge₀.₂₅ from interface 1, relaxed Si₀.₇₅Ge₀.₂₅(001) under SiO₂", "stack": "SiO₂ on relaxed Si₀.₇₅Ge₀.₂₅(001)", "series": ["the vacancy at site 62 in a stack of SiO₂ on relaxed Si₀.₅Ge₀.₅(001), and in stacks of the same bonding, by the channel's share of Ge"], "model": "The clean cell has 212 atoms and is 11.0 × 11.0 Å in the plane. It repeats 18 Å of Si₀.₇₅Ge₀.₂₅ and 12 Å of amorphous SiO₂, with no vacuum. In the plane the Si₀.₇₅Ge₀.₂₅ has r²SCAN's lattice constant (a = 5.495 Å). The alloy is ordered, but its atoms that bond to the film's anions are all Si, and those that bear H are Ge. Its band edges are those of a 16-atom cell of another order, which in r²SCAN lay within 0.06 eV (about 10% of the gap) of the mean of six random 64-atom ones. The film is one small, fully bonded network of about 2.3 g/cm³, which stands in for the glass. The channel's atoms with one, two and three bonds to O number 5, 2 and 1 at interface 1, and 4, 3 and 2 at interface 2. The cell has the bonds of a model of SiO₂ on relaxed Si₀.₅Ge₀.₅(001). That is one of 48 networks that were annealed by switching bonds under a model of springs, with four H atoms on chosen sorts of site. The learned potential PET-MAD relaxed the lowest, and r²SCAN chose among eight for a low energy, a clean gap, a small field in the channel and a usual density. The cell was aged until 47 anneals and pushes with PET-MAD proposed nothing that r²SCAN put 0.01 eV lower. r²SCAN then relaxed its atoms and its period. A real interface has many local structures, and this is only one. The alloy's order has two planes of pure Si and two of half Ge in turn, which a trend with depth will follow.", "method": "Plane-wave PAW DFT in our DFT code, with waves that fade out about a cutoff of 510 eV and end at 561, the one k-point (¼, ¼, ¼) and 0.01 eV of Gaussian smearing. The meta-GGA r²SCAN and the screened hybrid HSE06 each relaxed all the atoms, at a fixed lattice. The learned potential PET-MAD, which knows no charge, relaxed 66 starts near this site and proposed 26 forms. Rough neutral single points, and then the relaxed states' orbitals, suggested which charges could be stable with the Fermi level between about -0.2 and 1.3 eV on HSE06's scale below. No charge past ±4 was tried, nor past ±2 in a cell that differs from the clean one only by an O atom or an added H. r²SCAN relaxed the likeliest forms, and some that were built by rule, with the charge +4, +3, +2, +1, 0, −1, −2, −3 or −4. In each charge that it held, it also relaxed any new form among the lowest two that another learned potential found from those forms and 32 or more distortions. That search had two rounds, whose starts and forms are counted together, repeats included. The second had more and other distortions, and handed up to twice as many forms to r²SCAN. HSE06 relaxed the lowest of them and further starts, with the charge +2, +1, 0, −1, −2, −3 or −4. Each charge's lowest state was then solved again, in every functional, with a free spin and a search for lower electronic states. A charge counts only if it stays at the defect. Its periodic images are removed by this study's own solution of Komsa and Pasquarello's model, with a Gaussian charge and a fitted dipole between layers of calculated permittivity, lined up at the far atoms. As a check, HSE06 relaxed each state again in a cell of twice the area, without that search. A layer's band edges are calculated apart, in the same functional on a k-mesh, and lined up by the potential at its inner atoms. They are the bulk material's, and lack a thin layer's confinement, though a monolayer's are those of the lone sheet. A crystal's have r²SCAN's shift from spin–orbit coupling, which nothing else has, and a glass's lie in the tails of its bands. No energy has vibrations or temperature.", "known_errors": "Against 10 measured levels of dangling bonds at Si and SiC under SiO₂, HSE06 was 0.58 eV off on average (28% of the gap). That failed our check, as it did no better between like cases than predicting no change. On Si its +1/0 levels were on average 0.31 eV too low (28%), and its 0/−1 levels 0.13 eV too high (12%). On SiC those of a C adatom over a second-layer C, which may not be the measured centre, were 2.01 eV too high (62%). Against 46 measured levels of main-group defects in bulk crystals, placed in the middle of such stacks' channels, HSE06 gave a value for 43, and was 0.13 eV off on average (7% of the gap). That missed our marks, but beat predicting no change between like cases. Against 24 measured levels of transition metals placed likewise, HSE06 was 0.18 eV off on average (13% of the gap). That passed our check. Against 9 measured levels in insulators, which are less surely assigned, HSE06 gave a value for 7, and was 0.54 eV off on average (8% of the insulator's calculated gap), mostly too low. That missed our marks, but beat predicting no change between like cases. Against 36 measured valence offsets at insulators, HSE06 was 0.73 eV off on average (36% of their size), mostly too low. That missed our marks, but beat predicting no change between like cases. HSE06's isotropic hyperfine couplings were a median of 22% from 9 measured ones. That missed our marks, but beat predicting no change between like cases. A 4×4 k-mesh moved r²SCAN's formation energies of seven defects by up to 0.03 eV (about 1%) in a stack on Si that is 12 Å wide, and a Si vacancy's by 0.18 eV (about 5%) in one of 11 Å. The search for forms had one round unless the method says two, and it can miss a lower one, above all in a glass. After one round, a harder search put some charge over 0.1 eV lower in r²SCAN in 18 of 70 random defects, by 0.55 eV on average (19% of those formation energies) and up to 1.3. After two, a third round did so in 8 of 50 others, by 0.47 eV on average (23% of those formation energies) and up to 1.0. A state with fewer than two unpaired electrons had our DFT code's light search for lower electronic states, and its standard one lowered none of 180 such states. In 139 defects, VASP's r²SCAN levels on the same structures differed by 0.02 eV on average (0.8% of the first layer's HSE06 gap).", "notes": ["In r²SCAN charge −3 lies 0.23 eV lower, by its relaxation alone, once the defect has moved to a site nearby, which isn't counted here.", "In HSE06's charge −1 a neighbouring Si has moved into the vacant site and left its own, which makes another defect. So a level between such a charge and another joins two different defects.", "In charge −1 the atoms ended in different forms in HSE06 and r²SCAN, so part of their difference is one of structure.", "At a level outside the gap of Si₀.₇₅Ge₀.₂₅, one of the two charges would in time give its carrier to those bands. It stays at the defect here, since this thin cell's gap is wider or its own atoms hold it."], "conventions": "Edges, levels and orbitals count from each functional's own valence edge of Si₀.₇₅Ge₀.₂₅, where that layer comes nearest to the defect. A formation energy has the Fermi level there, and exchanges atoms with Si. A solid element has its r²SCAN structure, a dense k-mesh, and no spin unless it's Cr, Mn, Fe, Co or Ni. Atoms keep their numbers in the clean stack. The near atoms' places count from the defect's centre, with z across the layers. Each is at its periodic image nearest that, so a bond may cross the cell's edge. An IAO charge is an atom's charge in our DFT code's intrinsic atomic orbitals. A distortion includes any shift of whole layers against each other, which so small a cell can exaggerate.", "the_site_in_the_clean_stack_in_HSE06": {"atoms": [{"atom": "Si62", "bonds_angstrom": ["Si 2.352", "Si 2.357", "Si 2.364", "Ge 2.391"], "bond_angles_degrees": [106.2, 109.1, 109.3, 110.3, 110.8, 111.1], "iao_charge": 0.02}], "distances_between_its_neighbours_angstrom": [3.8, 3.84, 3.88, 3.88, 3.89, 3.89]}, "band_edges_eV": {"HSE06": {"Si₀.₇₅Ge₀.₂₅": {"valence": 0.0, "conduction": 1.01}, "amorphous SiO₂": {"valence": -4.17, "conduction": 3.31}}, "HISS": {"Si₀.₇₅Ge₀.₂₅": {"valence": 0.0, "conduction": 1.27}, "amorphous SiO₂": {"valence": -4.71, "conduction": 3.83}}, "TASK": {"Si₀.₇₅Ge₀.₂₅": {"valence": 0.0, "conduction": 0.94}, "amorphous SiO₂": {"valence": -3.95, "conduction": 4.55}}, "r²SCAN": {"Si₀.₇₅Ge₀.₂₅": {"valence": 0.0, "conduction": 0.67}, "amorphous SiO₂": {"valence": -3.57, "conduction": 2.79}}, "G₀W₀ from HSE06, in the bulk crystal, on HSE06's scale, with no like correction to the defect's levels": {"known_error": "G₀W₀'s edges aren't shown to be better than the hybrids'. It has no vertex terms or vibrations, its gap of Si is 1.41 eV, or 26% over the 1.12 measured at room temperature, and a start from r²SCAN made seven crystals' gaps 6 to 15% narrower.", "Si₀.₇₅Ge₀.₂₅": {"valence": -0.55, "conduction": 0.72}}}, "lowest held charges as the Fermi level rises through the gap of Si₀.₇₅Ge₀.₂₅": {"HSE06": ["0", "−1", "−2"], "HISS": ["+1", "0", "−1", "−2"], "TASK": ["0", "−1", "−2"], "r²SCAN": ["0", "−1", "−2"]}, "charge_transition_levels": [{"charges": "+2/+1", "eV": {"HSE06": -0.3, "HISS": -0.2, "TASK": -0.52, "r²SCAN": -0.44}, "against Si₀.₇₅Ge₀.₂₅": {"under the valence edge": ["HSE06", "HISS", "TASK", "r²SCAN"]}, "in_HSE06": {"both_charges_can_be_the_lowest": true, "from the edges of Si₀.₇₅Ge₀.₂₅, eV": {"over_valence": -0.3, "under_conduction": 1.31}, "from the edges of amorphous SiO₂, eV": {"over_valence": 3.86, "under_conduction": 3.61}, "at the fixed atoms of charge +2": {"vertical_level_eV": -0.15, "relaxation_energy_eV": 0.15}, "at the fixed atoms of charge +1": {"vertical_level_eV": -0.48, "relaxation_energy_eV": 0.18}, "eV in a cell of twice the area": -0.27}}, {"charges": "+1/0", "eV": {"HSE06": -0.04, "HISS": 0.28, "TASK": -0.22, "r²SCAN": -0.14}, "against Si₀.₇₅Ge₀.₂₅": {"under the valence edge": ["HSE06", "TASK", "r²SCAN"], "in the gap": ["HISS"]}, "in_HSE06": {"both_charges_can_be_the_lowest": true, "from the edges of Si₀.₇₅Ge₀.₂₅, eV": {"over_valence": -0.04, "under_conduction": 1.05}, "from the edges of amorphous SiO₂, eV": {"over_valence": 4.12, "under_conduction": 3.35}, "at the fixed atoms of charge +1": {"vertical_level_eV": 0.22, "relaxation_energy_eV": 0.26}, "at the fixed atoms of charge 0": {"vertical_level_eV": -0.33, "relaxation_energy_eV": 0.28}, "eV in a cell of twice the area": -0.12}}, {"charges": "0/−1", "eV": {"HSE06": 0.43, "HISS": 0.58, "TASK": 0.26, "r²SCAN": 0.24}, "against Si₀.₇₅Ge₀.₂₅": {"in the gap": ["HSE06", "HISS", "TASK", "r²SCAN"]}, "in_HSE06": {"both_charges_can_be_the_lowest": true, "note": "The two charges differ in their bonds, so the distortion and any relaxation energy include that rebonding, which may have a barrier.", "from the edges of Si₀.₇₅Ge₀.₂₅, eV": {"over_valence": 0.43, "under_conduction": 0.58}, "from the edges of amorphous SiO₂, eV": {"over_valence": 4.6, "under_conduction": 2.88}, "at the fixed atoms of charge 0": {"vertical_level_eV": 0.62, "relaxation_energy_eV": 0.19}, "at the fixed atoms of charge −1": {"vertical_level_eV": 0.15, "relaxation_energy_eV": 0.28}, "eV in a cell of twice the area": 0.56}}, {"charges": "−1/−2", "eV": {"HSE06": 0.72, "HISS": 1.05, "TASK": 0.6, "r²SCAN": 0.52}, "against Si₀.₇₅Ge₀.₂₅": {"in the gap": ["HSE06", "HISS", "TASK", "r²SCAN"]}, "in_HSE06": {"both_charges_can_be_the_lowest": true, "note": "The two charges differ in their bonds, so the distortion and any relaxation energy include that rebonding, which may have a barrier.", "from the edges of Si₀.₇₅Ge₀.₂₅, eV": {"over_valence": 0.72, "under_conduction": 0.29}, "from the edges of amorphous SiO₂, eV": {"over_valence": 4.88, "under_conduction": 2.59}, "at the fixed atoms of charge −1": {"vertical_level_eV": 1.03, "relaxation_energy_eV": 0.31}, "at the fixed atoms of charge −2": {"vertical_level_eV": 0.5, "relaxation_energy_eV": 0.21}, "eV in a cell of twice the area": 0.77}}], "U = E(q+1) + E(q−1) − 2E(q), in eV, by q": {"+1": {"HSE06": 0.26, "HISS": 0.48, "TASK": 0.3, "r²SCAN": 0.3}, "0": {"HSE06": 0.47, "HISS": 0.3, "TASK": 0.49, "r²SCAN": 0.38}, "−1": {"HSE06": 0.29, "HISS": 0.47, "TASK": 0.33, "r²SCAN": 0.28}}, "charge_states": [{"charge": "+2", "formation_energy_eV": {"HSE06": 4.27, "HISS": 4.45, "r²SCAN": 4.35}, "in_HSE06": {"net_spin_moment_mu_B": 0, "atoms": [{"atom": "Si54", "bonds_angstrom": {"Si46": 2.353, "Si41": 2.368, "Ge57": 2.397}, "bond_angles_degrees": [109.1, 109.8, 111.7], "iao_charge": 0.04, "iao_charge_in_the_clean_stack": 0.02}, {"atom": "Si70", "bonds_angstrom": {"Si80": 2.326, "Si73": 2.335, "Ge59": 2.387}, "bond_angles_degrees": [113.0, 113.6, 115.6], "iao_charge": 0.16, "iao_charge_in_the_clean_stack": 0.02}, {"atom": "Si53", "bonds_angstrom": {"Si45": 2.348, "Si48": 2.351, "Ge63": 2.383}, "bond_angles_degrees": [110.4, 111.1, 115.4], "iao_charge": 0.08, "iao_charge_in_the_clean_stack": 0.02}, {"atom": "Ge69", "bonds_angstrom": {"Si78": 2.428, "Si77": 2.433, "Ge61": 2.48}, "bond_angles_degrees": [106.3, 106.6, 109.2], "iao_charge": -0.04, "iao_charge_in_the_clean_stack": -0.06}], "distances_across_the_defect_angstrom": {"Si54–Ge69": 3.71, "Si70–Ge69": 3.81, "Si53–Ge69": 3.83, "Si54–Si53": 3.95, "Si54–Si70": 4.09, "Si70–Si53": 4.22}, "largest_move_of_a_host_atom_angstrom": {"within 5 Å": 0.24, "beyond": 0.08}, "localised_orbitals": [{"eV": -0.1, "spin": "both", "filling": 0.0, "largest_shares": {"Si70": 0.28, "Ge69": 0.16, "Ge61": 0.04}}, {"eV": 0.0, "spin": "both", "filling": 0.0, "share_on_the_near_atoms": 0.63, "largest_shares": {"Si53": 0.12, "Ge69": 0.12, "Si70": 0.11, "Si54": 0.1}}, {"eV": 0.26, "spin": "both", "filling": 0.0, "share_on_the_near_atoms": 0.66, "largest_shares": {"Si54": 0.22, "Si53": 0.22, "Ge57": 0.04, "Ge63": 0.04}}], "included_correction_for_periodic_images_eV": 0.1, "near_atoms_angstrom": {"Ge69": [-1.24, -1.25, 1.33], "Si54": [1.31, -1.4, -1.35], "Si53": [-1.49, 1.38, -1.45], "Si70": [1.44, 1.44, 1.59], "Si41": [2.67, 0.02, -2.67], "Ge59": [2.68, 2.7, -0.01], "Si48": [0.01, 2.71, -2.68], "Si77": [-2.7, 0.11, 2.73], "Ge61": [-2.73, -2.71, -0.02], "Si78": [0.07, -2.72, 2.74], "Ge57": [2.72, -2.75, 0.05], "Si46": [-0.05, -2.78, -2.68], "Si80": [-0.08, 2.73, 2.78], "Ge63": [-2.8, 2.72, 0.01], "Si45": [-2.85, -0.05, -2.73], "Si73": [2.76, -0.01, 2.87], "Si49": [4.1, 1.35, -1.36]}}, "change of HSE06's formation energy in a cell of twice the area, eV": -0.01}, {"charge": "+1", "formation_energy_eV": {"HSE06": 3.97, "HISS": 4.25, "r²SCAN": 3.91}, "in_HSE06": {"net_spin_moment_mu_B": 1, "atoms": [{"atom": "Si54", "bonds_angstrom": {"Si46": 2.367, "Ge57": 2.424, "Si41": 2.428}, "bond_angles_degrees": [103.0, 106.4, 107.4], "iao_charge": 0.03, "iao_charge_in_the_clean_stack": 0.02}, {"atom": "Si70", "bonds_angstrom": {"Si80": 2.338, "Si73": 2.345, "Ge59": 2.38}, "bond_angles_degrees": [108.4, 109.9, 110.2], "iao_charge": -0.03, "iao_charge_in_the_clean_stack": 0.02}, {"atom": "Si53", "bonds_angstrom": {"Si45": 2.34, "Si48": 2.341, "Ge63": 2.376}, "bond_angles_degrees": [111.5, 113.2, 118.0], "iao_charge": 0.14, "iao_charge_in_the_clean_stack": 0.02}, {"atom": "Ge69", "bonds_angstrom": {"Si78": 2.453, "Ge61": 2.475, "Si77": 2.501}, "bond_angles_degrees": [101.9, 103.2, 105.0], "iao_charge": -0.07, "iao_charge_in_the_clean_stack": -0.06}], "distances_across_the_defect_angstrom": {"Si54–Ge69": 3.23, "Si70–Ge69": 3.6, "Si54–Si70": 3.78, "Si53–Ge69": 3.8, "Si54–Si53": 3.88, "Si70–Si53": 4.18}, "largest_move_of_a_host_atom_angstrom": {"within 5 Å": 0.39, "beyond": 0.15}, "hirshfeld_spins": {"Si70": 0.46, "Ge69": 0.08}, "hyperfine_couplings_MHz": [{"atom": "Si70", "isotope": "Si-29", "isotropic": -328.9, "principal_values": [-443.5, -271.6, -271.4]}, {"atom": "Ge69", "isotope": "Ge-73", "isotropic": -62.9, "principal_values": [-68.4, -61.0, -59.2]}, {"atom": "Ge61", "isotope": "Ge-73", "isotropic": -27.4, "principal_values": [-31.3, -25.7, -25.3]}, {"atom": "Ge59", "isotope": "Ge-73", "isotropic": -7.0, "principal_values": [-8.6, -6.7, -5.5]}], "localised_orbitals": [{"eV": -0.48, "spin": "up", "filling": 1.0, "share_on_the_near_atoms": 0.58, "largest_shares": {"Si70": 0.28, "Ge69": 0.07, "Ge61": 0.05}}, {"eV": 0.25, "spin": "up", "filling": 0.0, "share_on_the_near_atoms": 0.63, "largest_shares": {"Si53": 0.22, "Ge69": 0.13, "Si54": 0.05, "Si78": 0.05}}, {"eV": 0.27, "spin": "down", "filling": 0.0, "share_on_the_near_atoms": 0.63, "largest_shares": {"Si53": 0.23, "Ge69": 0.15, "Si78": 0.05}}, {"eV": 0.47, "spin": "down", "filling": 0.0, "largest_shares": {"Si54": 0.2, "Si53": 0.13, "Ge69": 0.09, "Si77": 0.05}}], "included_correction_for_periodic_images_eV": 0.01, "near_atoms_angstrom": {"Ge69": [-1.11, -1.25, 1.14], "Si54": [1.13, -1.36, -1.18], "Si70": [1.37, 1.33, 1.46], "Si53": [-1.56, 1.43, -1.51], "Si41": [2.58, 0.0, -2.58], "Si77": [-2.61, 0.08, 2.64], "Ge59": [2.69, 2.7, 0.03], "Si48": [0.01, 2.72, -2.68], "Si78": [0.08, -2.71, 2.7], "Ge57": [2.69, -2.73, 0.06], "Si46": [-0.06, -2.79, -2.65], "Ge61": [-2.73, -2.73, -0.01], "Si80": [0.01, 2.72, 2.76], "Ge63": [-2.8, 2.74, 0.03], "Si73": [2.77, 0.05, 2.85], "Si45": [-2.88, -0.06, -2.74], "Si49": [4.07, 1.34, -1.34]}}, "change of HSE06's formation energy in a cell of twice the area, eV": 0.02, "higher_forms_without_the_electronic_search": {"r²SCAN": [{"eV_higher": 0.06, "net_spin_moment_mu_B": 1}]}}, {"charge": "0", "formation_energy_eV": {"HSE06": 3.93, "HISS": 4.52, "r²SCAN": 3.76}, "in_HSE06": {"net_spin_moment_mu_B": 0, "atoms": [{"atom": "Si54", "bonds_angstrom": {"Si46": 2.355, "Si41": 2.36, "Ge57": 2.517}, "bond_angles_degrees": [101.0, 101.8, 111.3], "iao_charge": -0.01, "iao_charge_in_the_clean_stack": 0.02}, {"atom": "Si70", "bonds_angstrom": {"Si80": 2.36, "Si73": 2.369, "Ge59": 2.566}, "bond_angles_degrees": [99.4, 99.5, 108.9], "iao_charge": 0.03, "iao_charge_in_the_clean_stack": 0.02}, {"atom": "Si53", "bonds_angstrom": {"Si48": 2.359, "Si45": 2.362, "Ge63": 2.514}, "bond_angles_degrees": [100.8, 101.3, 112.1], "iao_charge": -0.02, "iao_charge_in_the_clean_stack": 0.02}, {"atom": "Ge69", "bonds_angstrom": {"Si78": 2.426, "Si77": 2.429, "Ge61": 2.673}, "bond_angles_degrees": [97.0, 97.8, 110.3], "iao_charge": -0.04, "iao_charge_in_the_clean_stack": -0.06}], "distances_across_the_defect_angstrom": {"Si70–Ge69": 2.84, "Si54–Si53": 3.23, "Si54–Ge69": 3.6, "Si53–Ge69": 3.62, "Si54–Si70": 3.67, "Si70–Si53": 3.71}, "largest_move_of_a_host_atom_angstrom": {"within 5 Å": 0.53, "beyond": 0.11}, "localised_orbitals": [{"eV": -0.3, "spin": "both", "filling": 1.0, "share_on_the_near_atoms": 0.46, "largest_shares": {"Si54": 0.07, "Si53": 0.07, "Ge69": 0.05, "Si70": 0.05}}, {"eV": 0.59, "spin": "both", "filling": 0.0, "share_on_the_near_atoms": 0.6, "largest_shares": {"Si70": 0.17, "Ge69": 0.16, "Ge61": 0.07, "Ge59": 0.06}}, {"eV": 0.87, "spin": "both", "filling": 0.0, "share_on_the_near_atoms": 0.67, "largest_shares": {"Si54": 0.21, "Si53": 0.2, "Ge57": 0.06, "Ge63": 0.05}}], "included_correction_for_periodic_images_eV": 0.0, "near_atoms_angstrom": {"Ge69": [-0.99, -0.98, 1.49], "Si70": [1.03, 1.02, 1.52], "Si54": [1.11, -1.15, -1.43], "Si53": [-1.19, 1.11, -1.45], "Ge59": [2.51, 2.53, 0.06], "Ge61": [-2.59, -2.57, 0.05], "Ge57": [2.59, -2.62, -0.02], "Ge63": [-2.67, 2.6, -0.05], "Si41": [2.69, 0.02, -2.73], "Si48": [0.0, 2.71, -2.72], "Si80": [-0.07, 2.68, 2.79], "Si46": [-0.02, -2.77, -2.72], "Si77": [-2.72, 0.13, 2.79], "Si78": [0.07, -2.72, 2.8], "Si73": [2.69, 0.01, 2.86], "Si45": [-2.81, -0.02, -2.75], "Si49": [4.06, 1.34, -1.34]}}, "change of HSE06's formation energy in a cell of twice the area, eV": -0.05, "higher_forms_without_the_electronic_search": {"HSE06": [{"eV_higher": 0.11, "net_spin_moment_mu_B": 2}], "r²SCAN": [{"eV_higher": 0.04, "net_spin_moment_mu_B": 2}, {"eV_higher": 0.15, "net_spin_moment_mu_B": 0}, {"eV_higher": 0.23, "net_spin_moment_mu_B": 0}]}}, {"charge": "−1", "formation_energy_eV": {"HSE06": 4.36, "HISS": 5.11, "r²SCAN": 4.0}, "in_HSE06": {"net_spin_moment_mu_B": 1, "atoms": [{"atom": "Si54", "bonds_angstrom": {"Si53": 2.445, "Si70": 2.529, "Ge69": 2.582}, "bond_angles_degrees": [87.5, 94.4, 97.3], "iao_charge": 0.08, "iao_charge_in_the_clean_stack": 0.02}, {"atom": "Si70", "bonds_angstrom": {"Si73": 2.378, "Ge59": 2.39, "Si80": 2.41, "Si54": 2.529}, "bond_angles_degrees": [102.3, 102.5, 104.2, 107.8, 113.8, 124.7], "iao_charge": -0.02, "iao_charge_in_the_clean_stack": 0.02}, {"atom": "Si53", "bonds_angstrom": {"Si48": 2.352, "Si45": 2.365, "Si54": 2.445, "Ge63": 2.446}, "bond_angles_degrees": [102.5, 103.6, 104.4, 108.3, 113.7, 124.6], "iao_charge": 0.02, "iao_charge_in_the_clean_stack": 0.02}, {"atom": "Ge69", "bonds_angstrom": {"Si78": 2.421, "Ge61": 2.453, "Si77": 2.471, "Si54": 2.582}, "bond_angles_degrees": [101.7, 104.6, 106.3, 106.7, 112.0, 123.9], "iao_charge": -0.1, "iao_charge_in_the_clean_stack": -0.06}, {"atom": "Ge57", "bonds_angstrom": {"Si72": 2.387, "Si51": 2.399, "Ge65": 2.448}, "bond_angles_degrees": [108.1, 108.5, 111.6], "iao_charge": -0.09, "iao_charge_in_the_clean_stack": -0.07}, {"atom": "Si41", "bonds_angstrom": {"Si49": 2.34, "Si38": 2.369, "Ge33": 2.49}, "bond_angles_degrees": [99.6, 99.9, 107.7], "iao_charge": -0.06, "iao_charge_in_the_clean_stack": 0.02}, {"atom": "Si46", "bonds_angstrom": {"Si55": 2.338, "Ge37": 2.411, "Si40": 2.441}, "bond_angles_degrees": [100.2, 100.4, 103.7], "iao_charge": -0.09, "iao_charge_in_the_clean_stack": 0.02}], "distances_across_the_defect_angstrom": {"Si54–Si53": 2.44, "Si54–Si70": 2.53, "Si54–Ge69": 2.58, "Si70–Ge69": 3.53, "Si53–Ge69": 3.69, "Si70–Si53": 3.73}, "new_bonds_angstrom": {"Si53–Si54": 2.44, "Si54–Ge69": 2.58, "Si54–Si70": 2.53}, "broken_bonds_angstrom": {"Si41–Si54": 2.76, "Si46–Si54": 2.86, "Si54–Ge57": 3.43}, "largest_move_of_a_host_atom_angstrom": {"within 5 Å": 1.58, "beyond": 0.29}, "hirshfeld_spins": {"Ge57": 0.41}, "hyperfine_couplings_MHz": [{"atom": "Ge57", "isotope": "Ge-73", "isotropic": -130.8, "principal_values": [-175.2, -108.7, -108.6]}, {"atom": "Si74", "isotope": "Si-29", "isotropic": -28.2, "principal_values": [-38.2, -23.7, -22.8]}, {"atom": "Si53", "isotope": "Si-29", "isotropic": -22.4, "principal_values": [-33.7, -16.9, -16.8]}, {"atom": "Si60", "isotope": "Si-29", "isotropic": -18.8, "principal_values": [-29.2, -14.0, -13.3]}], "localised_orbitals": [{"eV": 0.08, "spin": "down", "filling": 1.0, "share_on_the_near_atoms": 0.54, "largest_shares": {"Si46": 0.14, "Si41": 0.12, "Ge69": 0.07, "Si70": 0.06}}, {"eV": 0.16, "spin": "up", "filling": 1.0, "share_on_the_near_atoms": 0.46, "largest_shares": {"Ge57": 0.24, "Si46": 0.05, "Si51": 0.04}}, {"eV": 1.04, "spin": "down", "filling": 0.0, "share_on_the_near_atoms": 0.5, "largest_shares": {"Ge57": 0.29, "Si72": 0.05, "Si46": 0.04}}, {"eV": 1.32, "spin": "up", "filling": 0.0, "share_on_the_near_atoms": 0.58, "largest_shares": {"Si54": 0.15, "Si41": 0.09, "Si46": 0.08, "Si70": 0.05}}, {"eV": 1.36, "spin": "down", "filling": 0.0, "share_on_the_near_atoms": 0.57, "largest_shares": {"Si54": 0.15, "Si41": 0.08, "Si46": 0.07, "Ge57": 0.05}}], "included_correction_for_periodic_images_eV": 0.03, "near_atoms_angstrom": {"Si54": [0.41, -0.34, -0.62], "Ge69": [-1.15, -1.35, 1.18], "Si70": [1.35, 1.15, 1.19], "Si53": [-1.27, 1.22, -1.46], "Si41": [2.47, 0.06, -2.4], "Si46": [-0.01, -2.56, -2.39], "Si80": [0.04, 2.58, 2.62], "Si77": [-2.63, 0.0, 2.63], "Ge63": [-2.69, 2.63, -0.06], "Ge59": [2.71, 2.71, 0.01], "Si73": [2.74, 0.01, 2.75], "Si48": [-0.03, 2.78, -2.73], "Si78": [0.05, -2.79, 2.71], "Ge57": [2.73, -2.78, 0.02], "Ge61": [-2.76, -2.77, 0.01], "Si45": [-2.85, 0.01, -2.74], "Si38": [1.36, 1.4, -4.0], "Ge37": [-1.45, -1.46, -3.98], "Si49": [4.11, 1.38, -1.37], "Si55": [-1.4, -4.15, -1.38], "Si72": [1.34, -4.19, 1.35], "Ge65": [4.17, -1.37, 1.41], "Ge33": [3.92, -1.29, -3.91], "Si40": [1.28, -3.98, -3.88], "Si51": [4.14, -4.16, -1.35]}}, "change of HSE06's formation energy in a cell of twice the area, eV": 0.08, "higher_forms_without_the_electronic_search": {"r²SCAN": [{"eV_higher": 0.1, "net_spin_moment_mu_B": 1}]}}, {"charge": "−2", "formation_energy_eV": {"HSE06": 5.07, "HISS": 6.16, "r²SCAN": 4.51}, "in_HSE06": {"net_spin_moment_mu_B": 0, "atoms": [{"atom": "Si54", "bonds_angstrom": {"Si53": 2.602, "Si41": 2.608, "Si70": 2.637, "Ge69": 2.681}, "bond_angles_degrees": [80.7, 85.8, 88.1, 97.2, 98.2, 175.5], "iao_charge": 0.14, "iao_charge_in_the_clean_stack": 0.02}, {"atom": "Si70", "bonds_angstrom": {"Si73": 2.378, "Ge59": 2.399, "Si80": 2.424, "Si54": 2.637}, "bond_angles_degrees": [99.7, 101.4, 103.7, 107.1, 111.1, 131.6], "iao_charge": -0.07, "iao_charge_in_the_clean_stack": 0.02}, {"atom": "Si53", "bonds_angstrom": {"Si48": 2.36, "Si45": 2.37, "Ge63": 2.495, "Si54": 2.602}, "bond_angles_degrees": [98.7, 99.7, 105.6, 109.2, 111.8, 131.2], "iao_charge": -0.04, "iao_charge_in_the_clean_stack": 0.02}, {"atom": "Ge69", "bonds_angstrom": {"Si78": 2.427, "Ge61": 2.465, "Si77": 2.48, "Si54": 2.681}, "bond_angles_degrees": [99.3, 103.7, 105.3, 105.4, 108.8, 131.6], "iao_charge": -0.15, "iao_charge_in_the_clean_stack": -0.06}, {"atom": "Ge57", "bonds_angstrom": {"Si72": 2.404, "Ge65": 2.459, "Si51": 2.486}, "bond_angles_degrees": [99.9, 100.0, 107.6], "iao_charge": -0.18, "iao_charge_in_the_clean_stack": -0.07}], "distances_across_the_defect_angstrom": {"Si54–Si53": 2.6, "Si54–Si70": 2.64, "Si54–Ge69": 2.68, "Si70–Ge69": 3.44, "Si53–Ge69": 3.6, "Si70–Si53": 3.64}, "new_bonds_angstrom": {"Si53–Si54": 2.6, "Si54–Ge69": 2.68, "Si54–Si70": 2.64}, "broken_bonds_angstrom": {"Si54–Ge57": 2.81}, "largest_move_of_a_host_atom_angstrom": {"within 5 Å": 1.22, "beyond": 0.26}, "localised_orbitals": [{"eV": 0.34, "spin": "both", "filling": 1.0, "share_on_the_near_atoms": 0.58, "largest_shares": {"Ge69": 0.12, "Si70": 0.1, "Si46": 0.09, "Si41": 0.09}}, {"eV": 0.54, "spin": "both", "filling": 1.0, "share_on_the_near_atoms": 0.51, "largest_shares": {"Ge57": 0.16, "Si53": 0.08, "Si54": 0.05, "Si46": 0.04}}, {"eV": 1.67, "spin": "both", "filling": 0.0, "share_on_the_near_atoms": 0.48, "largest_shares": {"Si54": 0.11, "Si70": 0.06, "Ge57": 0.04, "Si46": 0.04}}], "included_correction_for_periodic_images_eV": 0.14, "near_atoms_angstrom": {"Si54": [0.64, -0.6, -0.74], "Si70": [1.36, 1.07, 1.16], "Ge69": [-1.09, -1.34, 1.17], "Si53": [-1.18, 1.12, -1.45], "Si41": [2.47, 0.06, -2.47], "Si46": [-0.04, -2.52, -2.45], "Ge57": [2.52, -2.55, -0.01], "Si80": [0.06, 2.55, 2.59], "Si77": [-2.62, -0.03, 2.61], "Ge63": [-2.67, 2.6, -0.09], "Ge59": [2.7, 2.7, 0.02], "Si48": [-0.04, 2.76, -2.71], "Ge61": [-2.76, -2.76, 0.02], "Si73": [2.77, 0.0, 2.75], "Si78": [0.04, -2.82, 2.72], "Si45": [-2.84, 0.02, -2.73], "Si49": [4.09, 1.37, -1.37], "Si72": [1.38, -4.17, 1.35], "Ge65": [4.16, -1.4, 1.42], "Si51": [4.04, -4.05, -1.29]}}, "change of HSE06's formation energy in a cell of twice the area, eV": 0.14, "higher_forms_without_the_electronic_search": {"r²SCAN": [{"eV_higher": 0.12, "net_spin_moment_mu_B": 0, "new_bonds_angstrom": {"Si53–Si54": 2.58, "Si53–Ge69": 2.7}, "broken_bonds_angstrom": {"Si45–Si53": 2.72, "Si53–Ge63": 2.85}}, {"eV_higher": 0.3, "net_spin_moment_mu_B": 0, "new_bonds_angstrom": {"Si54–Si70": 2.63, "Ge69–Si70": 2.66}, "broken_bonds_angstrom": {"Si70–Si73": 2.71}}]}}], "HSE06's levels beyond that range, without the electronic search, eV": {"−2/−3": 1.45, "−2/−4": 1.41}, "charges_tried_and_not_held": {"r²SCAN": {"+4": "a hole lay in the stack's own filled states, wholly or in part", "+3": "a hole lay in the stack's own filled states, wholly or in part"}}, "agreement_of_the_functionals": {"formation_energies_of_one_sign": "5 of 5"}, "run_times": ["r²SCAN relaxation in our DFT code, 74 runs (211 to 212 atoms): 55 to 1,773 s each on 16 vCPUs (AMD EPYC, AMD EPYC 9755, Intel Xeon, Intel Xeon 6975P-C).", "search of the defect's forms with the learned potential PET-MAD, 2 runs (211 atoms): 240 to 424 s each on 16 vCPUs (AMD EPYC, Intel Xeon).", "r²SCAN single point with a search for lower states in our DFT code, 8 runs (211 to 212 atoms): 92 to 303 s each on 16 vCPUs (AMD EPYC, Intel Xeon).", "r²SCAN rough single points on the proposed forms in our DFT code, 8 runs (211 atoms): 27 to 263 s each on 16 vCPUs (AMD EPYC, Intel Xeon).", "relaxations with a learned potential, and not DFT, 14 runs (211 atoms): 4 to 23 s each on one shared H100.", "HSE06 relaxation in our DFT code, 12 runs (211 to 212 atoms): 258 to 1,942 s each on 16 vCPUs (AMD EPYC, Intel Xeon, Intel Xeon 6975P-C).", "HSE06 single point with a search for lower states in our DFT code (212 atoms): 30 s on one H200.", "HSE06 single point with a search for lower states in our DFT code, 13 runs (211 atoms): 392 to 2,553 s each on 32 vCPUs (AMD EPYC, Intel Xeon).", "HISS single point with a search for lower states in our DFT code, 5 runs (211 atoms): 526 to 2,084 s each on 32 vCPUs (AMD EPYC, Intel Xeon).", "HISS single point with a search for lower states in our DFT code (212 atoms): 56 s on one H200.", "TASK single point with a search for lower states in our DFT code, 6 runs (211 to 212 atoms): 88 to 712 s each on 16 vCPUs (AMD EPYC, Intel Xeon).", "HSE06 relaxation in our DFT code, 6 runs (423 to 424 atoms): 31 to 140 s each on one H100."]}